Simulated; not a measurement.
{"property": "core-level binding energies and their shifts (XPS)", "surface": "dried amorphous SiO₂, with strained, exposed Si and 1.4 free OH per nm²", "species": "SiPh(OMe)3 (trimethoxy(phenyl)silane), after a reaction on the surface. It is split into C8H11O2Si (bonded to the surface's O) and CH3O (bonded to the surface's Si). Within the adsorbate 1 Si–O bond opened. Within the slab 1 Si–O bond opened and 1 Si–O bond formed.", "structure_from": "r²SCAN+rVV10 in our DFT code relaxed it, after a search with a learned potential. That search was for the whole adsorbate and met this product on the way, so other products may lie lower, and the barrier to it wasn't calculated.", "series": ["Core levels of the products of the adsorption of SiPh(OMe)3 on amorphous SiO₂, changing how the surface is ended"], "slab": "The slab was cut from a glass that the learned potential PET-MAD-S 1.6 quenched from the melt, and that r²SCAN+rVV10 relaxed to zero stress. Its lower part is held, and the cut bonds there are capped with H or OH. That potential chose which silanols to condense, and annealed the top, and r²SCAN+rVV10 then chose among several forms. Here its cell has 61 O, 30 Si, 22 H and 9 C in all, on 1.45 nm², which makes 0.69 of the added species per nm². This is one patch of 1.5 nm² of one glass, whose sites differ from each other and from other patches'. It has strained small rings, and hollows about 5 Å deep. Its two silanols are a vicinal pair, with no hydrogen bond. One top Si is strongly flattened, and may be unusually reactive. The clean face is metastable, as a rearranged form of a slab of 95 atoms lies about 2.4 eV lower in r²SCAN+rVV10.", "definition": "A binding energy is the energy that takes one electron out of that atom's core shell, with the other electrons relaxed and the nuclei held, as in the main line of an X-ray photoelectron spectrum (XPS). It counts from the clean face's vacuum level, with the substrate's own lines held where they are on the clean face, as spectra are aligned in practice. A measured spectrum counts from the sample's Fermi level, and so lies several eV lower, so it's the distances between the lines here, the substrate's included, that compare with one. A shift is this line less the other, so that a positive one is a higher binding energy. Its initial-state part is the change in the depth of the shell's Kohn–Sham level without a hole, and its final-state part is the rest, which is negative where the hole is better screened. Satellites, multiplets and vibrations are left out.", "method": "Plane-wave PAW DFT in VASP 6.6.1, in r²SCAN, HSE06 and PBEsol, all on that one structure, with a cutoff of 450 eV, real-space projectors, Gaussian smearing of 0.05 eV, the Γ point, and the Coulomb kernel cut off across the vacuum. The PAW files are O, Si_GW, H and C. Each energy is the difference of two self-consistent total energies, with and without the hole (ΔSCF). The hole is spherical and has no spin, and the rest of the core is frozen. The runs have no spin. The electron leaves the slab. Our own classical correction turns the thin slab, with a hole in every cell, into a thick solid with one hole. It treats the hole as a charge in a layered dielectric (after Komsa and Pasquarello, Phys. Rev. Lett. 110, 095505, 2013), whose permittivity is the slab's own answer to a field in r²SCAN. With a hole the bands' fillings are held, with few or no empty bands, so VASP's warnings of too few bands and of their order are expected. The energy is minimised until a step gains under 3 meV, or for at most 16 steps (twice, if those still gain over 30), in PBEsol from the ground state's orbitals, and then in each other functional from the last one's. That aims at the state which grows out of the ground state, though where the hole pulls an empty level down, electrons can drift into it. Charges are Bader's, from critic2, and count the hole's own. They're only a rough guide to a shift, since a hole makes its atom's basin swell, and the border between two atoms of one element moves easily. So a species' gain of Bader electrons overstates what the hole draws from the slab, most of all where its atom is bonded to the surface. A bond here is a distance within about 0.4 Å of the sum of two covalent radii. For H that is 0.3 Å, so a line's fragment may be named without an H that bridges to the surface.", "scale": "The calculation gives only differences, so each functional is made to match one measured line of each element, which no shift depends on: Si 2p3/2 at 107.1 eV in SiH4 gas (our estimate from the 107.3 eV that Ozaki et al., 2016 give for Si 2p, which we take for the doublet's centre); O 1s at 539.9 eV in H2O gas (as given by Ozaki et al., 2016); C 1s at 290.84 eV in CH4 gas (as given by Wang and Chong, 2025).", "known_errors": "Our lab check was on OH, water and small molecules on oxides, half of them on TiO₂. r²SCAN missed 14 measured shifts between two lines of one element in one sample by 0.30 eV on average, or 11% of their mean size (HSE06 by 0.31 eV and PBEsol by 0.29 eV), and by 1.1 at most, and had the right sign in 14 of the 14 of 0.2 eV or more. It missed 4 distances between lines of unlike elements by 0.34 eV on average, or 0.16% (HSE06 by 0.26 eV and PBEsol by 0.53 eV), and by 0.5 at most. That met our own marks. It had no case like this one, with such a species on this sort of substrate, so these values' errors may be larger. On the molecules by which we chose the PAW files, r²SCAN's shifts differed on average from those of all-electron PySCF, whose whole core relaxes, by 0.18 eV for Si (7%; 6 molecules; 0.11 eV in the final-state part alone), 0.03 eV for O (2%; 8 molecules; 0.05 eV in the final-state part alone) and 0.05 eV for C (1%; 10 molecules; 0.03 eV in the final-state part alone). In tests on a few insulators and semiconductors, a line moved by 0.03 eV on average and 0.16 at most with the holes twice as far apart, at the same coverage (21 holes, in PBEsol); by 0.03 eV on average and 0.10 at most with a thicker slab (9 holes, in PBEsol); by 0.01 eV on average and 0.08 at most with a finer k-mesh (15 holes, in PBEsol); by 0.03 eV on average and 0.13 at most with a cutoff of 600 eV and exact projectors (9 holes, in r²SCAN). Between our thin slabs of one compound, the distance of the substrate's own lines from each other varies by up to about 0.4 eV (0.7 in SrTiO₃). No shift of a surface species from a free molecule was checked against measurements, and such a one also has the error of the face's vacuum level. The lines are for this coverage, and include the field of the species in the other cells. In three PBEsol tests outside metals, a quarter of the coverage moved a line by 0.14 to 0.37 eV, or 14 to 27% of the species' change to the vacuum level. A line also depends on its structure: bonds 0.02 Å shorter moved one molecule's Hf 4f by 0.22 eV.", "substrate": {"about": "Its own lines are of a hole on one atom near the clean slab's middle, which is only 5 Å under its outermost atoms, moved by their initial-state shifts to the mean of that element's atoms there.", "binding_energy_eV": {"Si 2p3/2": {"r²SCAN": 108.81, "HSE06": 108.85, "PBEsol": 108.57}, "O 1s": {"r²SCAN": 538.17, "HSE06": 538.16, "PBEsol": 538.18}}, "standard_deviation_of_those_atoms'_levels_in_r²SCAN_eV": {"Si": 0.18, "O": 0.16}, "electronic_permittivity_in_the_slab's_middle_in_r²SCAN": 2.3, "change_of_the_vacuum_level_from_the_clean_face's_in_r²SCAN_eV": 0.25}, "lines": [{"line": "Si 2p3/2", "atom": "Si1", "which_is": "Si in C8H11O2Si, bonded to 2 O and C, and to O of the surface", "atoms_like_it_with_itself": 1, "bond_lengths_ang": {"O": [1.62, 1.63], "C": [1.85], "surface O": [1.63]}, "height_over_the_clean_face's_outermost_heavy_atom_ang": 1.6, "binding_energy_eV": {"r²SCAN": 106.75, "HSE06": 106.81, "PBEsol": 106.64}, "shifts": [{"from": "the substrate's own line", "eV": {"r²SCAN": -2.06, "HSE06": -2.05, "PBEsol": -1.93}, "initial-state_part_in_r²SCAN_eV": -2.02, "final-state_part_in_r²SCAN_eV": -0.04}, {"from": "free SiPh(OMe)3's Si bonded to 3 O and C", "eV": {"r²SCAN": -0.36, "HSE06": -0.37, "PBEsol": -0.38}, "initial-state_part_in_r²SCAN_eV": 0.12, "final-state_part_in_r²SCAN_eV": -0.48}], "in_r²SCAN": {"bader_charge_without_and_with_the_hole_e": [3.12, 3.02], "species'_gain_of_bader_electrons_with_the_hole": 0.19, "correction_for_the_hole's_images_already_included_eV": 2.49}}, {"line": "O 1s", "atom": "O2", "which_is": "O in CH3O, bonded to C, and to Si of the surface", "atoms_like_it_with_itself": 1, "bond_lengths_ang": {"C": [1.43], "surface Si": [1.61]}, "height_over_the_clean_face's_outermost_heavy_atom_ang": 0.2, "binding_energy_eV": {"r²SCAN": 537.42, "HSE06": 537.41, "PBEsol": 537.53}, "shifts": [{"from": "the substrate's own line", "eV": {"r²SCAN": -0.74, "HSE06": -0.75, "PBEsol": -0.64}, "initial-state_part_in_r²SCAN_eV": -0.83, "final-state_part_in_r²SCAN_eV": 0.09}, {"from": "free SiPh(OMe)3's O bonded to C and Si", "eV": {"r²SCAN": -0.37, "HSE06": -0.36, "PBEsol": -0.36}, "initial-state_part_in_r²SCAN_eV": 0.25, "final-state_part_in_r²SCAN_eV": -0.62}], "in_r²SCAN": {"bader_charge_without_and_with_the_hole_e": [-1.38, -0.77], "species'_gain_of_bader_electrons_with_the_hole": 0.15, "correction_for_the_hole's_images_already_included_eV": 2.36}}, {"line": "C 1s", "atom": "C3", "which_is": "C in CH3O, bonded to 3 H and O", "atoms_like_it_with_itself": 1, "bond_lengths_ang": {"H": [1.09, 1.09, 1.09], "O": [1.43]}, "height_over_the_clean_face's_outermost_heavy_atom_ang": 1.1, "binding_energy_eV": {"r²SCAN": 291.56, "HSE06": 291.58, "PBEsol": 291.49}, "shifts": [{"from": "free SiPh(OMe)3's C bonded to 3 H and O", "eV": {"r²SCAN": -0.58, "HSE06": -0.58, "PBEsol": -0.59}, "initial-state_part_in_r²SCAN_eV": 0.07, "final-state_part_in_r²SCAN_eV": -0.65}], "in_r²SCAN": {"bader_charge_without_and_with_the_hole_e": [0.5, -0.57], "species'_gain_of_bader_electrons_with_the_hole": 0.1, "correction_for_the_hole's_images_already_included_eV": 2.42}}, {"line": "O 1s", "atom": "O4", "which_is": "O in C8H11O2Si, bonded to C and Si", "atoms_like_it_with_itself": 2, "bond_lengths_ang": {"C": [1.42], "Si": [1.63]}, "height_over_the_clean_face's_outermost_heavy_atom_ang": 2.2, "binding_energy_eV": {"r²SCAN": 536.99, "HSE06": 536.96, "PBEsol": 537.07}, "shifts": [{"from": "the substrate's own line", "eV": {"r²SCAN": -1.18, "HSE06": -1.2, "PBEsol": -1.1}, "initial-state_part_in_r²SCAN_eV": -1.32, "final-state_part_in_r²SCAN_eV": 0.14}, {"from": "free SiPh(OMe)3's O bonded to C and Si", "eV": {"r²SCAN": -0.8, "HSE06": -0.81, "PBEsol": -0.82}, "initial-state_part_in_r²SCAN_eV": -0.24, "final-state_part_in_r²SCAN_eV": -0.56}], "in_r²SCAN": {"bader_charge_without_and_with_the_hole_e": [-1.39, -0.78], "species'_gain_of_bader_electrons_with_the_hole": 0.08, "range_of_the_like_atoms'_initial-state_shifts_from_this_one_eV": [0.0, 0.09], "correction_for_the_hole's_images_already_included_eV": 2.53}}, {"line": "C 1s", "atom": "C5", "which_is": "C in C8H11O2Si, bonded to 2 C and Si", "atoms_like_it_with_itself": 1, "bond_lengths_ang": {"C": [1.4, 1.4], "Si": [1.85]}, "height_over_the_clean_face's_outermost_heavy_atom_ang": 1.7, "binding_energy_eV": {"r²SCAN": 289.04, "HSE06": 289.12, "PBEsol": 289.2}, "shifts": [{"from": "free SiPh(OMe)3's C bonded to 2 C and Si", "eV": {"r²SCAN": -0.57, "HSE06": -0.57, "PBEsol": -0.57}, "initial-state_part_in_r²SCAN_eV": -0.06, "final-state_part_in_r²SCAN_eV": -0.51}], "in_r²SCAN": {"bader_charge_without_and_with_the_hole_e": [-0.58, -1.48], "species'_gain_of_bader_electrons_with_the_hole": 0.07, "correction_for_the_hole's_images_already_included_eV": 2.51}}, {"line": "C 1s", "atom": "C6", "which_is": "C in C8H11O2Si, bonded to H and 2 C", "atoms_like_it_with_itself": 5, "bond_lengths_ang": {"H": [1.08], "C": [1.39, 1.39]}, "height_over_the_clean_face's_outermost_heavy_atom_ang": 0.9, "binding_energy_eV": {"r²SCAN": 289.53, "HSE06": 289.58, "PBEsol": 289.6}, "shifts": [{"from": "free SiPh(OMe)3's C bonded to H and 2 C (the mean of 5 such atoms, at 290.14 eV in r²SCAN, which lie from 290.06 to 290.19)", "eV": {"r²SCAN": -0.61, "HSE06": -0.61, "PBEsol": -0.62}, "initial-state_part_in_r²SCAN_eV": -0.07, "final-state_part_in_r²SCAN_eV": -0.54}], "in_r²SCAN": {"bader_charge_without_and_with_the_hole_e": [-0.01, -1.23], "species'_gain_of_bader_electrons_with_the_hole": 0.05, "range_of_the_like_atoms'_initial-state_shifts_from_this_one_eV": [-0.04, 0.06], "correction_for_the_hole's_images_already_included_eV": 2.48}}, {"line": "C 1s", "atom": "C7", "which_is": "C in C8H11O2Si, bonded to 3 H and O", "atoms_like_it_with_itself": 2, "bond_lengths_ang": {"H": [1.09, 1.09, 1.09], "O": [1.42]}, "height_over_the_clean_face's_outermost_heavy_atom_ang": 2.0, "binding_energy_eV": {"r²SCAN": 291.32, "HSE06": 291.34, "PBEsol": 291.26}, "shifts": [{"from": "free SiPh(OMe)3's C bonded to 3 H and O", "eV": {"r²SCAN": -0.81, "HSE06": -0.81, "PBEsol": -0.83}, "initial-state_part_in_r²SCAN_eV": -0.27, "final-state_part_in_r²SCAN_eV": -0.54}], "in_r²SCAN": {"bader_charge_without_and_with_the_hole_e": [0.48, -0.58], "species'_gain_of_bader_electrons_with_the_hole": 0.07, "range_of_the_like_atoms'_initial-state_shifts_from_this_one_eV": [0.0, 0.11], "correction_for_the_hole's_images_already_included_eV": 2.53}}, {"line": "Si 2p3/2", "atom": "Si8", "which_is": "surface Si bonded to 3 O, and to O of the species", "atoms_like_it_with_itself": 1, "bond_lengths_ang": {"O": [1.63, 1.64, 1.64], "species O": [1.61]}, "height_over_the_clean_face's_outermost_heavy_atom_ang": -1.3, "binding_energy_eV": {"r²SCAN": 108.42, "HSE06": 108.46, "PBEsol": 108.21}, "shifts": [{"from": "the substrate's own line", "eV": {"r²SCAN": -0.39, "HSE06": -0.39, "PBEsol": -0.36}, "initial-state_part_in_r²SCAN_eV": -0.47, "final-state_part_in_r²SCAN_eV": 0.08}], "in_r²SCAN": {"bader_charge_without_and_with_the_hole_e": [3.23, 3.48], "correction_for_the_hole's_images_already_included_eV": 2.28}}, {"line": "O 1s", "atom": "O9", "which_is": "surface O bonded to Si, and to Si of the species", "atoms_like_it_with_itself": 1, "bond_lengths_ang": {"Si": [1.6], "species Si": [1.63]}, "height_over_the_clean_face's_outermost_heavy_atom_ang": 0.0, "binding_energy_eV": {"r²SCAN": 536.98, "HSE06": 536.93, "PBEsol": 537.01}, "shifts": [{"from": "the substrate's own line", "eV": {"r²SCAN": -1.19, "HSE06": -1.22, "PBEsol": -1.16}, "initial-state_part_in_r²SCAN_eV": -1.14, "final-state_part_in_r²SCAN_eV": -0.05}], "in_r²SCAN": {"bader_charge_without_and_with_the_hole_e": [-1.62, -0.91], "correction_for_the_hole's_images_already_included_eV": 2.38}}, {"line": "O 1s", "atom": "O10", "which_is": "surface O bonded to 3 Si", "atoms_like_it_with_itself": 1, "bond_lengths_ang": {"Si": [1.71, 1.71, 2.01]}, "height_over_the_clean_face's_outermost_heavy_atom_ang": -3.7, "binding_energy_eV": {"r²SCAN": 539.06, "HSE06": 539.06, "PBEsol": 538.99}, "shifts": [{"from": "the substrate's own line", "eV": {"r²SCAN": 0.89, "HSE06": 0.9, "PBEsol": 0.81}, "initial-state_part_in_r²SCAN_eV": 1.39, "final-state_part_in_r²SCAN_eV": -0.5}], "in_r²SCAN": {"bader_charge_without_and_with_the_hole_e": [-1.66, -0.98], "correction_for_the_hole's_images_already_included_eV": 2.15}}, {"line": "Si 2p3/2", "atom": "Si11", "which_is": "surface Si bonded to 5 O", "atoms_like_it_with_itself": 1, "bond_lengths_ang": {"O": [1.68, 1.69, 1.73, 1.73, 2.01]}, "height_over_the_clean_face's_outermost_heavy_atom_ang": -2.0, "binding_energy_eV": {"r²SCAN": 109.55, "HSE06": 109.65, "PBEsol": 109.27}, "shifts": [{"from": "the substrate's own line", "eV": {"r²SCAN": 0.74, "HSE06": 0.8, "PBEsol": 0.7}, "initial-state_part_in_r²SCAN_eV": 0.96, "final-state_part_in_r²SCAN_eV": -0.22}], "in_r²SCAN": {"bader_charge_without_and_with_the_hole_e": [3.21, 3.29], "correction_for_the_hole's_images_already_included_eV": 2.2}}], "agreement_of_the_functionals": {"shifts_whose_sign_they_agree_on": 14, "shifts_whose_sign_they_disagree_on": 0, "their_mean_span": "0.05 eV, or 6% of the shifts' mean size"}, "clean_face's_top_atoms'_binding_energies_in_r²SCAN_eV": ["O bonded to H and Si, 0.3 Å deep: 538.64", "Si bonded to 4 O, 1.1 Å deep: 109.34", "O bonded to 2 Si, 1.6 Å deep: 537.91"], "structure": {"about": "In Å, with z along the outward normal. The atoms with lines are numbered, and the rest of the species and the slab's nearest atoms follow.", "cell_ang": [[12.048, 0.0, 0.0], [-0.184, 12.041, 0.0], [0.0, 0.0, 24.0]], "atoms": ["Si1 0.00 0.00 0.00", "O2 0.23 2.71 -1.38", "C3 -0.06 3.81 -0.52", "O4 -0.31 -1.47 0.63", "C5 1.80 0.42 0.10", "C6 4.07 0.04 -0.66", "C7 0.44 -2.65 0.38", "Si8 0.81 2.96 -2.86", "O9 -0.46 0.01 -1.56", "O10 -4.25 -4.91 -5.31", "Si11 -3.29 -5.19 -3.56", "C 2.71 -0.21 -0.75", "C 4.55 0.95 0.28", "C 3.65 1.60 1.13", "C 2.29 1.33 1.04", "H 2.35 -0.92 -1.50", "H 4.76 -0.49 -1.30", "H 5.61 1.13 0.37", "H 4.02 2.31 1.86", "H 1.61 1.83 1.71", "H 1.49 -2.52 0.68", "H 0.01 -3.46 0.98", "H 0.40 -2.93 -0.68", "C -2.26 1.29 0.59", "O -0.88 1.06 0.86", "H -2.83 0.37 0.66", "H -2.39 1.72 -0.40", "H -2.63 1.99 1.34", "H -0.34 3.40 0.45", "H 0.82 4.46 -0.40", "H -0.89 4.40 -0.92", "Si -1.24 -0.70 -2.76", "O 2.13 3.91 -2.69", "O -0.33 3.77 -3.71", "O 1.23 1.53 -3.54", "O -2.19 -6.45 -3.58", "O -3.85 -3.87 -2.67", "Si -5.17 -6.27 -5.77", "Si -4.72 -3.32 -5.71", "O -2.05 -4.13 -4.14", "O -4.64 -6.14 -3.08", "H -5.73 1.28 -1.91", "O -6.48 -5.96 -4.87", "O -0.75 -2.23 -2.79", "O -5.24 -1.62 -2.27", "O -2.03 -4.71 -6.60", "O -3.31 -2.57 -5.88", "O -4.26 -7.52 -5.40", "O -0.83 0.09 -4.16", "O -2.84 -0.59 -2.56", "O -5.72 -3.44 -6.94", "O -5.54 -2.76 -4.47", "Si -1.94 -3.45 -5.58", "O -5.38 -6.40 -7.37", "O -4.82 0.96 -1.88"]}, "run_times": ["the ground state of a slab in VASP, in PBEsol and then r²SCAN and then HSE06, with its answer to a field (122 atoms): 976 s on 16 vCPUs (AMD EPYC).", "a core hole of a slab in VASP, in PBEsol and then r²SCAN and then HSE06, 11 runs (122 atoms): 506 to 1,166 s each on 16 vCPUs (AMD EPYC, Intel Xeon)."]}